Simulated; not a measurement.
{"molecule": "SbEtCl2", "what": "The cross section and rate for the ionisation of dichloro(ethyl)antimony by electrons, with its polarisability, in the gas", "formula": "C2H5Cl2Sb", "ligands": {"Et": "ethyl"}, "about": "Each species is calculated as one molecule in vacuum, in its lowest form found. Molecules are chosen to fill series, and some have never been made.", "series": ["The ions of MEtCl2, in the gas", "The ions of SbCl2X, in the gas", "The ions of SbEt₃₋ₙClₙ, in the gas"], "method": {"structure": "The lowest form found of the neutral, a singlet, from starts that the learned potential OrbMol-v2 proposed. It was relaxed in ωB97X-D3(BJ), in PySCF.", "cross_section": "The binary-encounter-Bethe (BEB) model of Kim and Rudd (Phys. Rev. A 50, 3954), a formula with no fitted constant, on the binding and kinetic energies of Hartree–Fock orbitals from PySCF 2.15.1. Those are in def2-TZVP. The level with the largest share (93%) of the orbital that ωB97X-D3(BJ)'s ion lacks is moved to ωB97M-V's vertical ionisation energy, as is any that lies above that, and the others keep Hartree–Fock's energies, which are often too deep. The rates depend strongly on those levels, so they're rougher than the peak. It's the total over all the ions that a collision gives, but leaves out excitation followed by autoionisation. Orbitals of like energies are listed together. Atoms beyond Ne have that basis uncontracted, and SBKJC core potentials, after Huo and Kim (Chem. Phys. Lett. 319, 576). Ionisation from those cores is left out.", "on_G₀W₀'s_levels": "The same sum, on ωB97X-D3(BJ)'s orbitals in that basis, with their binding energies from PySCF's G₀W₀ (density-fitted, by analytic continuation), and with no level moved. Each estimates a band of the photoelectron spectrum, without spin–orbit coupling, though beyond about 20 eV a real band often breaks up into satellites. Levels that DFT puts deeper than 40 eV only keep DFT's energies, and are marked so. A level's make-up is Löwdin's, in the free atoms' orbitals.", "dipole_and_polarisability": "ωB97M-V without its VV10 term, in PySCF, with all electrons in x2c-TZVPPall and diffuse functions. The polarisability is the electronic part alone, from the dipole in small static fields."}, "checks_against_measurements": ["On 13 measured peak cross sections of main-group molecules (etchants, CO2 and halides of Si, Ga, Ge and Sn), BEB on Hartree–Fock's levels is off by a mean of 1.54 Å² (20.6%), and it misses the limits that were set beforehand (20% in values, 50% in their differences, and 85% of those with the right sign). Its mean signed error is -9.8%, and its largest is 3.71 Å². Its differences between related molecules are 38% off, and 10 of the 11 that are clearly not zero have the right sign. On those 13, BEB on G₀W₀'s levels is off by 22.7%, and misses the limits too. On 7 more (alcohols, oxides of nitrogen and C2H2), which are too few to judge, the two are off by 12.5% and 20.6%, or 16.1% and 19.5% with a rough value for SiMe4.", "The rates, and the cross sections away from the peak, aren't checked.", "On 240 measured photoelectron bands up to 20 eV, of 50 small closed-shell molecules with no metal (matched in order), G₀W₀ is off by a mean of 0.24 eV (1.6%) and at most 1.0 eV, which passes the limit of 3% that was set beforehand. On 58 measured first bands of closed shells, many with heavy atoms, G₀W₀ is off by a mean of 0.15 eV (1.3%) and at most 0.5 eV, which passes the limit of 3% that was set beforehand. Radicals' aren't checked.", "On 16 measured polarisabilities (of hydrides, halides, three metallocenes and OsO4), ωB97M-V is off by a mean of 0.31 Å³ (3.6%), which passes the limit of 6% that was set beforehand, as do its trends. It had no case like this one, so this counts as unchecked."], "vertical_ionisation_energy_eV": {"ωB97M-V": 9.45, "PBE0-D3(BJ)": 9.28, "r²SCAN-D4": 9.15, "B2GP-PLYP-D3(BJ)": 9.39, "CCSD(T)": 9.47}, "Hartree–Fock_orbitals_[binding_eV,kinetic_eV,electrons]": [[9.8, 20.4, 2, "moved to the ionisation energy"], [12.1, 24.1, 4], [12.5, 23.6, 2], [13.1, 22.5, 2], [13.4, 21.0, 2], [13.8, 26.0, 2], [14.4, 22.9, 2], [14.7, 30.4, 2], [16.0, 24.0, 2], [17.1, 23.8, 2], [19.3, 16.2, 2], [23.5, 31.4, 2], [28.2, 33.0, 2], [29.0, 14.6, 2], [29.8, 13.9, 2], [305.8, 435.9, 4]], "BEB_cross_section_Å²": {"10 eV": 0.106, "12 eV": 0.506, "15 eV": 2.25, "20 eV": 6.05, "30 eV": 11.2, "50 eV": 15.1, "70 eV": 15.7, "100 eV": 15.0, "200 eV": 11.5, "500 eV": 6.56, "1000 eV": 3.93}, "its_peak": {"eV": 68, "Å²": 15.7}, "BEB_rate_coefficient_for_Maxwellian_electrons_m³_per_s": {"kT = 2 eV": {"value": 3.7e-16, "with_the_methods'_highest_and_lowest_ionisation_energies": [3.7e-16, 4.2e-16]}, "kT = 3 eV": {"value": 3.1e-15, "with_the_methods'_highest_and_lowest_ionisation_energies": [3.1e-15, 3.4e-15]}, "kT = 5 eV": {"value": 2.1e-14, "with_the_methods'_highest_and_lowest_ionisation_energies": [2.1e-14, 2.2e-14]}, "kT = 10 eV": {"value": 1.1e-13, "with_the_methods'_highest_and_lowest_ionisation_energies": [1.1e-13, 1.1e-13]}}, "on_G₀W₀'s_levels": {"G₀W₀_levels_[binding_eV,kinetic_eV,electrons,make-up]": [[9.6, 22.2, 2, "33% Sb 5p, 27% Cl 3p"], [11.4, 24.3, 4, "84% Cl 3p"], [11.6, 23.9, 2, "96% Cl 3p"], [12.2, 22.8, 2, "68% Cl 3p"], [12.6, 21.6, 2, "65% Cl 3p"], [13.0, 27.7, 2, "41% C 2p, 38% H 1s"], [13.5, 21.8, 2, "62% Cl 3p"], [13.7, 30.0, 2, "67% C 2p"], [14.9, 24.1, 2, "57% C 2p, 24% H 1s"], [15.9, 24.0, 2, "62% C 2p, 29% H 1s"], [17.7, 17.6, 2, "39% Sb 5s, 22% Cl 3p"], [20.9, 30.9, 2, "35% C 2s, 31% H 1s"], [24.4, 33.7, 2, "56% C 2s, 25% H 1s"], [24.6, 14.7, 2, "91% Cl 3s"], [25.4, 13.6, 2, "72% Cl 3s"], [279.8, 435.5, 4, "99% C 1s", "DFT's"]], "BEB_cross_section_Å²": {"10 eV": 0.0688, "12 eV": 0.608, "15 eV": 2.94, "20 eV": 7.26, "30 eV": 12.9, "50 eV": 17.0, "70 eV": 17.5, "100 eV": 16.6, "200 eV": 12.6, "500 eV": 7.13, "1000 eV": 4.26}, "its_peak": {"eV": 66, "Å²": 17.5}, "BEB_rate_coefficient_for_Maxwellian_electrons_m³_per_s": {"kT = 2 eV": 4.4e-16, "kT = 3 eV": 3.8e-15, "kT = 5 eV": 2.5e-14, "kT = 10 eV": 1.3e-13}, "agreement": "Its first level, at 9.61 eV, is 2% above ωB97M-V's vertical ionisation energy. Its peak is 12% above that on Hartree–Fock's levels, and its rate at kT = 3 eV is 22% above theirs."}, "in_ωB97M-V": {"dipole_moment_D": 3.07, "mean_polarisability_Å³": 14.1}, "atoms_in_ωB97X-D3(BJ)_Å": "Sb 0.000 0.000 0.000; C -1.074 0.368 2.898; C -1.487 0.524 1.440; H -0.803 -0.666 3.119; H -0.214 0.997 3.131; H -1.895 0.654 3.561; H -1.763 1.558 1.207; H -2.351 -0.103 1.196; Cl 1.724 1.229 0.993; Cl 0.500 -2.074 0.956", "run_times": ["ωB97X-D3(BJ) relaxations of a neutral species, with its vibrations, and its single points in four functionals and with spin–orbit coupling, and its ions at that structure, its Hartree–Fock orbitals and its dipole in small fields, in PySCF (10 atoms): 409 s on 8 vCPUs (AMD EPYC).", "ωB97X-D3(BJ) single points of a neutral and its cation, with the neutral's Hartree–Fock orbitals and G0W0 levels, in PySCF (10 atoms): 97 s on 4 vCPUs (AMD EPYC)."]}